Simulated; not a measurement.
{"formula": "Gd2MgTl", "space_group": "Fm-3m", "property": "relaxed structure and formation energy", "method": {"name": "r²SCAN", "program": "our DFT code", "known_error": "On alloys and other crystals with few anions or none in our tests, it missed measured formation enthalpies by 0.05 eV per atom and volumes by 1.5% on average. Its competing phases and elements may have used any of our builds. Put on one zero, their energies agreed within 0.13 meV per atom in nine of ten, but about one magnetic run in fifty ended in another state."}, "notes": ["A learned potential took the relaxation's first steps, and DFT finished it. No distortion of lower symmetry was looked for, except any that an order of spins or orbitals brings, so the crystal may be unstable against one.", "The values with spin–orbit coupling rest on a further run, with no atom moved and the spins started along c. All the others leave it out. In our tests on six compounds, our DFT code and VASP differed by 0.01 eV per atom on average in the coupling's effect on the formation energy.", "The hull is built from a list of measured and predicted phases of these elements, in the same method. Most of those were relaxed by a learned potential and then loosely by DFT, which in a few left the potential's cell as it was.", "Without spin–orbit coupling, which lowers free atoms of Tl, Pb, Bi and Po, the cohesive energy is too high.", "The states at the Fermi level are averaged over about 0.1 eV.", "r²SCAN can choose the wrong magnetic order in a metal."], "caution": "Some of these results are doubtful; see the notes after them.", "structure": {"cell": {"a": 7.607}, "sites": [["Gd", "8c", 0.25, 0.25, 0.25], ["Mg", "4a", 0, 0, 0], ["Tl", "4b", 0.5, 0.5, 0.5]], "relaxed_in": "r²SCAN", "before_relaxation": {"source": "a calculated one from the Materials Project", "space_group": "I4/mmm", "cell": {"a": 5.398, "c": 7.551}, "sites": [["Gd", "4d", 0, 0.5, 0.25], ["Mg", "2a", 0, 0, 0], ["Tl", "2b", 0, 0, 0.5]]}}, "values": {"formation_energy_eV_per_atom": -0.317, "energy_above_hull_meV_per_atom": 11, "cohesive_energy_eV_per_atom": 3.28, "band_gap_eV": 0.0, "states_at_fermi_level_per_eV_per_atom": 0.17, "unenhanced_sommerfeld_coefficient_mJ_per_K2_per_mol_of_atoms": 0.4, "density_g_per_cm3": 8.2, "volume_Å3_per_atom": 27.51, "magnetic_order": "antiferromagnetic", "kind_of_order_is_decided_in_this_method": true, "net_moment_μB_per_formula_unit": 0.0, "formation_energy_with_spin_orbit_eV_per_atom": -0.344, "band_gap_with_spin_orbit_eV": 0.0, "states_at_fermi_level_with_spin_orbit_per_eV_per_atom": 0.17, "dimensions_of_bonding": 3, "is_polar": false, "nearest_neighbours_Å": {"Gd–Mg": 3.29, "Gd–Tl": 3.29}, "neighbours": {"Gd": "4 Mg at 3.29 Å, 4 Tl at 3.29 Å and 6 Gd at 3.80 Å", "Mg": "8 Gd at 3.29 Å [cube]", "Tl": "8 Gd at 3.29 Å [cube]"}, "shortest_distances_of_other_pairs_Å": {"Mg–Tl": 3.8}, "lowest_mixture_of_other_formulas": [{"formula": "Gd2Tl", "space_group": "P6_3/mmc", "share_of_atoms": 0.562, "formation_energy_eV_per_atom": -0.393, "structure_is_from": "the Materials Project"}, {"formula": "GdMg3", "space_group": "Pm-3m", "share_of_atoms": 0.25, "formation_energy_eV_per_atom": -0.118, "structure_is_by_analogy": true}, {"formula": "GdMgTl", "space_group": "P-62m", "share_of_atoms": 0.188, "formation_energy_eV_per_atom": -0.415, "structure_is_from": "the Materials Project"}], "energy_above_that_mixture_meV_per_atom": 11}, "notes_on_the_results": {"notes": ["The crystal's relaxation began in space group I4/mmm with 4 atoms in the primitive cell, and ended within 0.03 Å of the higher symmetry of space group Fm-3m.", "The formation energy is relative to ferromagnetic hcp Gd, hcp Mg and hcp Tl.", "The GdMg₃ in the mixture lies 18 meV per atom below a measured form, which is in space group Fm-3m (COD 1523327).", "Another structure of this formula, one from the Materials Project in space group I4/mmm, lies 10 meV per atom above the crystal.", "The relaxed crystal is itself among the listed phases, one built by analogy.", "In its magnetic order, a distortion strains the crystal by up to 1.0% and shifts atoms by up to 0.01 Å, which is averaged out in the structure that is given.", "It has no gap, as the valence and conduction bands overlap, by at least 0.50 eV.", "With spin–orbit coupling it has no gap, as the valence and conduction bands overlap by at least 0.43 eV. Without it there is none, as they overlap by at least 0.50 eV. The two overlaps come from different k-points, so a change in them needn't all be the coupling's."]}, "run_times": {"relaxation_and_ground_state": ["Our DFT code, r²SCAN single point, 8 runs (spin-polarised): from 5 s (4 atoms, 75 k-points) to 9 s (8 atoms, 192 k-points, light settings) on 4 vCPUs (AMD EPYC), summing to 54 s.", "Our DFT code, r²SCAN single point, 4 runs (spin-polarised, light settings): from 5 s to 9 s (both of those: 8 atoms, 256 k-points) on 16 vCPUs (AMD EPYC), summing to 26 s.", "Our DFT code, r²SCAN relaxation (4 atoms, 7×7×7 k-mesh, spin-polarised, 7 steps): 17 s on 4 vCPUs (AMD EPYC).", "Our DFT code, r²SCAN relaxation, 7 runs (spin-polarised): from 6 s (8 atoms, 245 k-points, 6 steps) to 46 s (8 atoms, 1,152 k-points, 5 steps) on 16 vCPUs (AMD EPYC), summing to 2.2 min.", "Our DFT code, r²SCAN single point with band energies, 3 runs (8 atoms, 1,152 k-points, spin-polarised): from 19 s (bands at 15 k-points) to 24 s (bands at 242 k-points) on 16 vCPUs (AMD EPYC), summing to 63 s.", "Our DFT code, r²SCAN single point with density of states (8 atoms, 100 k-points, 800-point k-mesh for the density of states, spin-polarised): 12 s on 16 vCPUs (AMD EPYC).", "Our DFT code, r²SCAN+SOC single point with density of states (8 atoms, 100 k-points, 800-point k-mesh for the density of states): 32 s on 16 vCPUs (AMD EPYC).", "Our DFT code, r²SCAN+SOC single point with band energies (8 atoms, 100 k-points, bands at 11 k-points): 14 s on 16 vCPUs (AMD EPYC).", "Together these used 80 vCPU-minutes."]}}